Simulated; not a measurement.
{"material": "amorphous Si₈₆Zr₁₄ oxynitride with 66% N", "nominal_atomic_percent": {"N": 39.64, "O": 20.42, "Si": 34.35, "Zr": 5.59}, "how_its_cells_were_made": "The learned potential PET-MAD-S 1.6 cooled 6 melts of about 99 atoms (starting temperature 3800 to 4300 K) at 83 to 94 K/ps, with its pressure corrected to DFT's, to 45% of their starting temperature, and then to 300 K in a few ps. VASP, in r²SCAN+rVV10 without spin, then relaxed each glass's atoms and volume at 0 K. Springs kept the hot anions from pairing. So fast a quench leaves more disorder than a real glass has, and the composition may really crystallise or unmix.", "cell": "Number 3 of 6. One cell's values scatter about the glass's.", "atoms_in_the_cell": {"N": 40, "O": 20, "Si": 34, "Zr": 6}, "structure": {"method": "A learned potential's quench, last relaxed in r²SCAN+rVV10 by our DFT code.", "cubic_cell_side_angstrom": 10.57, "positions_angstrom": {"N": [[8.25, 0.9, 0.39], [8.26, 8.89, 5.51], [2.92, 7.54, 10.03], [6.48, 6.72, 5.65], [10.12, 7.57, 3.77], [8.85, 1.0, 6.49], [5.6, 7.6, 0.1], [3.72, 8.82, 1.88], [7.63, 3.27, 9.26], [1.35, 5.06, 5.47], [10.15, 10.43, 3.96], [8.4, 5.12, 2.94], [9.84, 2.02, 8.94], [4.45, 10.1, 10.5], [9.91, 7.13, 9.35], [2.8, 2.92, 6.44], [0.5, 2.5, 4.61], [7.25, 0.25, 4.39], [7.15, 7.57, 2.61], [2.75, 3.91, 3.79], [6.91, 2.97, 1.94], [4.93, 1.26, 2.51], [0.77, 9.16, 1.58], [0.97, 5.32, 10.54], [9.51, 3.45, 0.84], [6.88, 6.76, 8.14], [7.57, 6.04, 0.44], [2.6, 0.83, 4.61], [5.11, 1.42, 5.74], [1.07, 0.81, 7.21], [8.08, 8.73, 0.09], [9.36, 6.38, 6.21], [4.51, 7.45, 4.26], [1.38, 6.56, 7.87], [3.82, 0.94, 8.25], [5.29, 2.18, 10.35], [6.65, 0.14, 8.78], [10.29, 4.62, 7.93], [2.25, 9.09, 8.02], [0.33, 4.87, 2.74]], "O": [[7.53, 4.43, 6.59], [1.96, 8.64, 3.92], [8.97, 2.22, 3.15], [4.55, 9.84, 4.09], [2.66, 0.7, 1.52], [1.9, 3.39, 1.38], [6.31, 9.76, 1.89], [9.38, 10.02, 8.66], [4.41, 3.95, 1.55], [4.21, 7.13, 7.61], [2.82, 5.96, 2.0], [5.7, 9.04, 6.55], [5.82, 5.33, 3.22], [1.41, 0.19, 9.89], [5.33, 3.04, 7.81], [5.47, 4.93, 9.65], [9.89, 6.88, 1.37], [0.18, 8.63, 6.12], [4.41, 5.01, 5.58], [0.33, 1.24, 1.81]], "Si": [[5.25, 6.02, 4.59], [10.46, 1.45, 3.36], [5.31, 2.65, 1.45], [3.0, 4.34, 2.18], [0.35, 5.62, 6.7], [8.79, 2.37, 10.23], [4.15, 8.42, 0.24], [5.94, 3.41, 9.29], [2.8, 7.53, 8.32], [8.03, 10.25, 9.8], [7.7, 6.01, 6.7], [4.2, 2.14, 7.04], [0.49, 4.15, 1.09], [4.21, 0.89, 4.34], [6.78, 8.38, 1.16], [0.47, 9.02, 3.27], [2.26, 0.17, 8.41], [1.72, 1.67, 5.7], [7.05, 5.93, 2.28], [9.56, 7.83, 5.36], [1.24, 0.13, 0.99], [8.8, 10.47, 5.07], [3.53, 8.57, 3.57], [0.32, 5.73, 9.09], [5.1, 0.68, 9.46], [6.35, 6.29, 9.79], [1.04, 4.07, 4.07], [9.77, 6.16, 2.85], [2.98, 4.3, 5.43], [5.71, 7.49, 7.06], [8.46, 3.55, 2.22], [4.08, 10.54, 1.56], [8.87, 7.2, 0.1], [10.01, 0.84, 7.81]], "Zr": [[6.43, 8.69, 4.27], [8.79, 3.24, 7.55], [6.59, 0.28, 6.65], [0.24, 8.57, 8.05], [7.26, 0.93, 2.41], [1.62, 7.12, 0.98]]}}, "density": {"method": "The volume that VASP's r²SCAN+rVV10 gave after the learned potential's quench.", "known_error": "It was 4% from the measured density (root mean square) in 45 oxide glasses and dense films.", "g_per_cm3": 3.35}, "thermal_conductivity": {"method": "Calculated by the harmonic theory of Allen and Feldman, in r²SCAN+rVV10 without spin, by our plane-wave PAW DFT code. That relaxed the cell's atoms again at its volume, to 0.003 eV/Å, and found its force constants by perturbation theory, at 500 eV and Γ. They were interpolated to 4×4×4 wavevectors, with the long-ranged forces of the Born charges. A mode's diffusivity sums its couplings to the others by the heat flux, and we gave that sum's delta function a Gaussian's standard deviation of 1.7 meV, which is four spacings of the lower half of the modes. The modes have Bose–Einstein statistics, and the structure is frozen at every temperature. Anharmonicity, the long free paths of sound waves, any electrons' heat and a film's interfaces are left out.", "known_error": "It usually reads low, and it failed its check on films. For about 55 bulk oxide glasses at room temperature, it gave a median 0.8 of the measured value, and 0.65 to 1.1 for eight in ten. About a quarter of those were measured as diffusivities, which we multiplied by our own heat capacities. For 19 oxide and nitride films the median was 0.8 too, but that range was 0.5 to 1.6, and it predicted the changes between one laboratory's films no better than assuming none. In–Zn and In–Ga–Zn oxides read 0.45 to 0.75, and no oxide of Hf or Zr could be checked. Other temperatures are nearly unchecked, and the cold values can be much lower still, as Si₃N₄'s was at 100 K.", "at_300_k_w_per_m_k": 1.03, "along_x_y_and_z_at_300_k_w_per_m_k": [1.07, 0.964, 1.06], "by_temperature_w_per_m_k": {"100 K": 0.397, "150 K": 0.62, "200 K": 0.795, "250 K": 0.929, "300 K": 1.03, "400 K": 1.17, "500 K": 1.26, "600 K": 1.31}}, "dielectric_response": {"method": "Perturbation theory in r²SCAN+rVV10 by our DFT code, on a shifted 2×2×2 mesh, with the ions' part from the harmonic modes at Γ. One soft mode can dominate that part in a cell.", "known_error": "These weren't themselves checked against measurements. In 356 oxide cells both constants were a median 2% above those of a method in VASP, whose static constant erred by about 25% against measured oxides. That one was 1.6 to 1.8 times too high for five of nine films with much La or Zr, and only 0.4 to 0.6 of the four highest measured constants, those of Nb₂O₅, SrTa₂O₆, LaLuO₃ and a bismuth borate.", "electronic_dielectric_constant": 4.0, "static_dielectric_constant": 9.37, "mean_born_charges_e": {"N": -2.46, "O": -2.08, "Si": 3.34, "Zr": 4.37}}, "run_times": ["r²SCAN+rVV10 relaxation, perturbation theory with a field and Allen–Feldman sums in our DFT code (100 atoms): 383 s on 16 vCPUs (AMD EPYC)."]}